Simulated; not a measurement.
{"formula": "Sb3Te", "space_group": "Pmm2", "property": "Mössbauer parameters", "of": {"nucleus": "121Sb"}, "method": {"name": "r²SCAN+rVV10", "program": "dft", "known_error": "In our tests its isomer shifts missed 16 measured ones by 0.5 mm/s on average, and its quadrupole couplings missed 83 measured ones of various elements, three of them Sb's, by 10% in the median."}, "notes": ["The parameters are for atoms at rest. Velocities are for the γ ray of 37.13 keV. The coupling is eQVzz, for the ground level's tabulated quadrupole moment Q of −543 mb (Stone, IAEA, INDC(NDS)-0833, 2021). A site's number counts its element's sites in the structure's order.", "The isomer shift is against InSb, from the density at the nucleus by a straight line that is fitted to the measured shifts of 16 sites. In our tests that line put InSb itself at +0.47 mm/s, and not at zero. How well it ranks similar crystals hasn't been tested.", "Spin–orbit coupling is left out, which can move the gradients at and beside Sb and Te. In our tests it moved some heavy elements' by next to nothing, and Bi's in Bi₂Se₃ by over half.", "Where the asymmetry is near 1, the signs and Vzz's axis say little."], "caution": "Some of these results are doubtful; see the notes after them.", "structure": {"cell": {"a": 4.227, "b": 6.231, "c": 4.609}, "sites": [["Sb", "1a", 0, 0, 0], ["Sb", "1b", 0, 0.5, 0.0289], ["Sb", "1c", 0.5, 0, 0.563], ["Te", "1d", 0.5, 0.5, 0.5304]], "relaxed_in": "r²SCAN+rVV10", "starting_structure": "a calculated one from the Alexandria database"}, "values": {"sites": {"Sb1": {"isomer_shift_mm_per_s": -2.53, "quadrupole_coupling_mm_per_s": 0.56, "Vzz_1e21_V_per_m2": -1.27, "asymmetry": 0.89, "Vzz_axis": "along c"}, "Sb2": {"isomer_shift_mm_per_s": -4.02, "quadrupole_coupling_mm_per_s": 3.89, "Vzz_1e21_V_per_m2": -8.88, "asymmetry": 0.79, "Vzz_axis": "along b (towards a neighbouring Sb)"}, "Sb3": {"isomer_shift_mm_per_s": -3.24, "quadrupole_coupling_mm_per_s": -4.74, "Vzz_1e21_V_per_m2": 10.8, "asymmetry": 0.06, "Vzz_axis": "along b (towards a neighbouring Te)"}}, "mean_isomer_shift_mm_per_s": -3.26}, "ground_state": {"method": "r²SCAN+rVV10", "program": "dft", "energy_above_hull_meV_per_atom": 86, "magnetic_order": "none"}, "notes_on_the_results": {"notes": ["At Sb1, a coarser mesh of k-points changes the quadrupole coupling by 0.05 mm/s.", "At Sb2, a coarser mesh of k-points changes the quadrupole coupling by 0.20 mm/s.", "At Sb3, a coarser mesh of k-points changes the quadrupole coupling by 0.42 mm/s.", "By Löwdin's projections, Sb1's valence shell holds 1.78 s and 3.20 p electrons, of which the p orbital along the axis of Vzz holds 1.08 electrons, and the two across it 1.06 each on average; Sb2's valence shell holds 1.87 s and 3.10 p electrons, of which the p orbital along the axis of Vzz holds 1.07 electrons, and the two across it 1.01 each on average; Sb3's valence shell holds 1.82 s and 3.12 p electrons, of which the p orbital along the axis of Vzz holds 1.00 electrons, and the two across it 1.06 each on average. These counts move charge from anions to cations, so they compare only between sites with like neighbours, and to about 0.03 electron. In our tests an imbalance of under 0.2 electron followed the gradient poorly. In a few test crystals an s electron was worth about −19 mm/s of shift, and a p electron +1."]}, "run_times": {"this_property": ["r²SCAN+rVV10 single point with electric field gradients, 2 runs (4 atoms): 20 s (3,276 k-points) and 31 s (8,398 k-points) on 16 vCPUs (AMD EPYC).", "r²SCAN+rVV10 single point (4 atoms, 1,728 k-points): 17 s on 16 vCPUs (AMD EPYC).", "Together these used 18 vCPU-minutes."]}}